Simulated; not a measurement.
{"formula": "Sr3Pt8Sn", "space_group": "R3m", "property": "plasma frequency and Fermi velocity", "method": {"name": "r²SCAN", "program": "The DFT code and BoltzTraP2 26.3.1", "known_error": "In our tests on 28 metals, its plasma frequencies missed the measured ones by 13% in the median and were mostly too high, most of all in the magnets Fe and FeSn, at 1.7 and 2.6 times the measured."}, "notes": ["BoltzTraP2 interpolated the bands from 266 irreducible k-points. The sums over the Fermi surface are at 300 K, without spin–orbit coupling. The plasma frequency is Drude's, unscreened. All electrons are taken to have one mean free path λ, which isn't calculated. Correlations that make electrons heavier are left out."], "values": {"plasma_frequency_eV": 3.46, "rms_fermi_velocity_1e5_m_per_s": 4.0, "resistivity_times_mean_free_path_1e-16_ohm_m2": 17.6, "lowest_plasma_frequency_eV": 3.17, "highest_plasma_frequency_eV": 3.6, "resistivity_times_mean_free_path_along_best_axis_1e-16_ohm_m2": 16.3, "resistivity_times_mean_free_path_along_worst_axis_1e-16_ohm_m2": 20.7}, "structure": {"cell": {"a": 5.516, "c": 26.704}, "sites": [["Sr", "3a", 0, 0, 0], ["Sr", "3a", 0, 0, 0.1276], ["Sr", "3a", 0, 0, 0.5088], ["Pt", "3a", 0, 0, 0.3134], ["Pt", "3a", 0, 0, 0.8144], ["Pt", "9b", 0.1661, 0.8339, 0.8986], ["Pt", "9b", 0.1669, 0.8331, 0.3968], ["Sn", "3a", 0, 0, 0.6386]], "relaxed_in": "r²SCAN", "starting_structure": "a calculated one from the Alexandria database"}, "ground_state": {"method": "r²SCAN", "program": "dft", "energy_above_hull_meV_per_atom": 55, "magnetic_order": "none"}, "notes_on_the_results": {"notes": ["The plasma frequency is 3.60 eV in the ab plane and 3.17 along c, with a root mean square of 3.46. On their own k-mesh, these sums have 0.56 states per eV and atom at the Fermi level.", "The resistivity times λ is 16.3 × 10⁻¹⁶ Ω m² in the ab plane and 20.7 along c, with a harmonic mean of 17.6."]}, "run_times": {"this_property": ["r²SCAN single point with band energies (12 atoms, 196 k-points, bands at 42 k-points): 27 s on 4 vCPUs (AMD EPYC).", "r²SCAN single point with band energies, 4 runs (12 atoms, 196 k-points): from 19 s (bands at 98 k-points) to 98 s (bands at 320 k-points) on 16 vCPUs, summing to 2.9 min.", "BoltzTraP2, band interpolation and Boltzmann transport, 3 runs (12 atoms, 7 bands): from 4 s (42 irreducible k-points) to 4 s (266 irreducible k-points) on 4 vCPUs (AMD EPYC), summing to 12 s.", "Together these used 48 vCPU-minutes."]}}